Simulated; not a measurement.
{"formula": "BaPt(PO4)2", "space_group": "C2/m", "property": "refractive index and optical absorption", "method": {"name": "r²SCAN by independent particles, moved to HSE06's gap, without excitons, local fields, phonons or spin–orbit coupling", "program": "dft", "known_error": "In our tests on 54 crystals with direct gaps over 1.2 eV, it missed the refractive index measured below the gap by 3% on average, while Abbe numbers were about a quarter too high, and absorption near the edge was often only half the measured."}, "notes": ["If p, d or f levels of Pt form a band edge, spin–orbit coupling mixes them, which can brighten a weak or forbidden transition, though not one that parity forbids, and can shrink the spread between polarisations.", "If this gap lies between the filled and the empty d levels of Pt, excitations within that shell can absorb light far below it.", "The onsets share the error of HSE06's gap. We have no test on such crystals, and in our tests on nine compounds of Pd, Pt or Ir without moments, none an oxide, fluoride or chloride, HSE06 missed the measured gap by 0.3 eV on average, either way.", "Coordinates of k are in the reciprocal axes of the conventional cell.", "The remaining notes are on the crystal's structure and ground state.", "In our tests on compounds of Rh, Ir, Pd, Pt or Au with oxygen or a halogen, the gap in r²SCAN was typically 30 to 50% narrower than HSE06's, which may itself be too wide."], "structure": {"cell": {"a": 8, "b": 5.206, "c": 7.832, "beta": 95.35}, "sites": [["Ba", "2a", 0, 0, 0], ["Pt", "2c", 0, 0, 0.5], ["P", "4i", 0.3742, 0, 0.6984], ["O", "4i", 0.2476, 0, 0.5405], ["O", "4i", 0.3147, 0, 0.8761], ["O", "8j", 0.0109, 0.2572, 0.311]], "relaxed_in": "r²SCAN", "starting_structure": "a calculated one, made by putting other elements into a structure from the Materials Project or the Crystallography Open Database and relaxing it with the learned potential PET-OMat"}, "values": {"refractive_index_at_long_wavelengths": 1.85, "electronic_permittivity": 3.43, "refractive_index_at_589_nm": 1.89, "refractive_index_at_589_nm_by_polarisation": {"at 22° from a": 1.85, "along b": 1.89, "at 17° from c": 1.93}, "birefringence_at_long_wavelengths": 0.072, "birefringence_at_589_nm": 0.081, "abbe_number": 29, "onset_of_direct_absorption_at_1_per_μm_eV": 3.97, "onset_above_band_gap_eV": 0.54, "onset_of_direct_absorption_at_10_per_μm_eV": 4.97, "direct_absorption_at_589_nm_per_μm": 0, "efficiency_of_an_ideal_solar_cell_0.5_μm_thick_by_direct_absorption_percent": 0.1}, "ground_state": {"method": "r²SCAN", "program": "dft", "energy_above_hull_meV_per_atom": 0, "magnetic_order": "none"}, "notes_on_the_results": {"notes": ["Every transition is moved up by 1.37 eV, which makes the least direct gap 3.73 eV, as in HSE06. The band gap in HSE06 is 3.43 eV, and without phonons nothing is absorbed between the two.", "The transition across r²SCAN's least direct gap, at a point near k = (0, 0.5, 0.5), is forbidden or nearly so: its Kane energy 2|p|²/m is under 0.01 eV. No transition at that point up to 3.0 eV higher has a mean Kane energy of 1 eV.", "Some polarisation reaches 1 per μm at 3.95 eV, and at 4.65 eV all of them do, a spread of 0.70 eV. The first polarisation lies along b and the last at 32° from c, 90° apart.", "Up to 11 eV, the mean ε₂, smoothed, has peaks of 3.2 at 5.7 eV, 3.2 at 6.8 eV and 2.4 at 7.5 eV.", "Spin–orbit coupling, which is left out, widens the band gap by 0.10 eV, but hardly changes the least direct one."]}, "run_times": {"this_property": ["HSE06 single point with band energies (12 atoms, 64 k-points, bands at 7 k-points): 21 s on 16 vCPUs (AMD EPYC).", "r²SCAN single point with independent-particle optics, 2 runs (12 atoms, 108 k-points): 14 s (1 k-point for the optics, 28 empty bands) and 3.0 min (46 empty bands) on 4 vCPUs (AMD EPYC).", "Together these used 19 vCPU-minutes."]}}